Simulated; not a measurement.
{"formula": "KSmP2S6", "space_group": "P2_1", "property": "band gap under pressure", "method": {"name": "r²SCAN, from cells of slightly less and more volume with the shape and atoms relaxed, at 0 K", "program": "our DFT code", "known_error": "In our tests of r²SCAN on nine mostly stiff crystals without moments, the gap's dE/d ln V was on average 1.0 eV from the measured one and its dE/dP 7 meV per GPa, though a soft crystal's error per GPa can be many times that; none of those tests used our PAW files with 4f in the core."}, "notes": ["With 4f held in the core, the band edges are those of the other electrons, and the real crystal may have a 4f level between them.", "The remaining notes are on the crystal's structure and ground state.", "Sm is calculated as trivalent, with its 4f electrons held in the core, so their moment and levels are left out. Its PAW file is pslibrary's, regenerated with an added f projector that was set by agreement with VASP.", "Sm's empty 4f level may really lie below the conduction band, and narrow the gap.", "The gap in r²SCAN is usually too narrow, unless a real 4f level lies inside it."], "caution": "Some of these results are doubtful; see the notes after them.", "structure": {"cell": {"a": 6.544, "b": 7.438, "c": 10.055, "beta": 92.9}, "sites": [["K", "2a", 0.1908, 0, 0.5008], ["Sm", "2a", 0.2866, 0.2254, 0.9972], ["P", "2a", 0.1729, 0.714, 0.8298], ["P", "2a", 0.3002, 0.4917, 0.7098], ["S", "2a", 0.0953, 0.2999, 0.2512], ["S", "2a", 0.0974, 0.2919, 0.7318], ["S", "2a", 0.1344, 0.5992, 0.0124], ["S", "2a", 0.3322, 0.5789, 0.5268], ["S", "2a", 0.3986, 0.9059, 0.8344], ["S", "2a", 0.4445, 0.923, 0.1728]], "relaxed_in": "r²SCAN", "starting_structure": "a calculated one from the Open Quantum Materials Database"}, "values": {"gap_slope_with_pressure_meV_per_GPa": -77.3, "gap_slope_with_log_volume_eV": 1.53, "least_direct_gap_slope_with_log_volume_eV": 0.68, "hydrostatic_bulk_modulus_GPa": 19.8}, "ground_state": {"method": "r²SCAN", "program": "our DFT code", "energy_above_hull_meV_per_atom": 0, "band_gap_eV": 2.92, "magnetic_order_without_4f_moments": "none"}, "notes_on_the_results": {"notes": ["With 2% less and more volume (steps of 0.02 in ln V), and the shape and atoms relaxed, the pressure changes by +0.43 and −0.37 GPa, which is a bulk modulus of 19.8 GPa. Each 1% of volume changes a by 0.18%, b by 0.18% and c by 0.66%, and the angles too.", "The r²SCAN gap changes by −33 meV when squeezed and by +29 meV when stretched, so dE/d ln V is 1.53 eV and dE/dP is −77.3 meV per GPa.", "The least direct gap changes by −13 meV when squeezed and by +14 meV when stretched, so its dE/d ln V is 0.68 eV and its dE/dP is −34.5 meV per GPa.", "A slope of under 1 eV in the volume is within the method's error, so even its sign is unsure."]}, "run_times": {"this_property": ["Our DFT code, r²SCAN relaxation in a fixed cell, 7 runs (20 atoms, 90 k-points): from 41 s (4 steps) to 66 s (6 steps) on 16 vCPUs (AMD EPYC), summing to 6.1 min.", "Our DFT code, r²SCAN single point with band energies, 3 runs (20 atoms, 24 k-points, bands at 29 k-points): 12 to 16 s each on 16 vCPUs (AMD EPYC), summing to 41 s.", "Together these used 1.8 vCPU-hours."]}}